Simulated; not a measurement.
{"material": "amorphous SiO₂/largely crystalline HfO₂ with an oxide layer of 75% Pa and 25% In", "family": "dipole layers between amorphous silica and largely crystalline hafnia", "design": {"dopant": "In", "codopant": "Pa", "share": 75}, "added_cations_1e14_per_cm2": {"In": 1.81, "Pa": 5.44}, "method": "Learned potentials made this structure. NEP89 quenched the two films, and PET-MAD relaxed them, and then, with every mass set to 25 u, melted the middle of the stack at 5000 K, held it at 3200 K for 4.5 ps, cooled it to 1400 K in 9 ps and then to 100 K, and relaxed it. r²SCAN at 500 eV (PAW, Γ point, dipole correction) then relaxed it for up to 12 steps, towards 0.12 eV/Å. Atoms tagged 0 stayed where the potentials put them, and those tagged 2 moved as one body. The undoped stacks' and crystalline oxides' values were calculated beforehand in the DFT code, with the same PAW files. A threshold shift is the vacuum step of a blank, which is the same stack with a layer of HfO₂, less this stack's.", "check_against_measurements": "This method missed its check: for six elements, differences between mean shifts were 0.32 V off, where 0.25 was allowed and predicting no change gives 0.44. That supports a large change's direction, and not its size. The other quantities are unchecked. No measured shift was compared for In. No measured shift was compared for Pa.", "limits": "There is no silicon channel, gate metal or fixed charge, and the layer was put at the interface by hand. The potentials have no explicit long-range electrostatics. PET-MAD's energies favour large dipoles more than r²SCAN's do, so it probably exaggerates differences between layers. The slab's free faces can set its gap. The melt's height is fixed by an assumed volume for each oxide, which the added thickness mostly repeats.", "note": "This is one small glass. Its step scatters from glass to glass by 0.6 to 1.2 V, depending on the layer, so only the mean of many is a prediction. A state's shares are as the DFT code divides it among the atoms, and another division would give other shares.", "zero_of_the_shifts": "The blank only adds HfO₂ to HfO₂, which should shift nothing, yet its vacuum step lies 0.26 ± 0.05 V from that of the stack with no layer, for an unknown cause. So the zero of these shifts is unsure by about that much, and those from the blank were mostly more negative than the measured ones. This layer's mean shift is negative from the blank and positive from the stack with no layer, so the calculation doesn't show which way it moves a threshold.", "threshold_shift_of_all_cells_V": {"mean": -0.176, "standard_error": 0.06, "cells": 127, "mean_from_the_stack_with_no_layer": 0.085}, "r2SCAN": {"vacuum_step_hafnia_less_silica_eV": -0.842, "slab_gap_eV": 2.856, "highest_filled_state_shares": {"O": 0.95, "Si": 0.0, "Hf": 0.05, "Pa": 0.0, "In": 0.0}, "lowest_empty_state_shares": {"O": 0.32, "Si": 0.01, "Hf": 0.03, "Pa": 0.42, "In": 0.22}, "threshold_shift_V": -1.086, "largest_force_left_eV_per_angstrom": 0.1, "dopants": {"In": {"effective_coordination_number": 4.28, "oxygen_bond_angstrom": 2.09, "share_of_its_oxygens_on_Si": 0.33, "share_of_its_oxygens_on_Hf": 0.78}, "Pa": {"effective_coordination_number": 5.16, "oxygen_bond_angstrom": 2.163, "share_of_its_oxygens_on_Si": 0.14, "share_of_its_oxygens_on_Hf": 0.79}}, "Si_O_Si_bridges": 44, "oxygens_on_one_Si": 8, "O_O_bonds": 0}, "structure_from_the_learned_potentials": {"cell_angstrom": [10.5, 10.5, 30.0], "elements": "O O O O Si O O Si Si Si O O Si O O O O Si Si O O O O O Si Si O Si O O O O O Si Si Si O Si Si Si Si O O O O O O Si O O O O O O O O O O Si Si Si O O Si O O Si O O O Si O O O O O Hf O O Hf O O O O Hf O O O O O O O Hf O Hf O Hf O O Hf O O Hf Hf Hf Hf O Hf Hf O O Hf O O Hf O O O O O O Hf Hf O Hf O O O O O Hf Hf Hf O O Hf O Hf O O Hf O O O O O Pa O O O O O O In Pa Pa O O O O O O O Pa O In O Pa Pa O", "tags": "10110100000110001001000101100101011111111000110110010101111011101001000121111222212212211111221112221112111221121212212121112112121222221221122211111111111111111111111111", "positions_angstrom": [[2.768, 3.395, 15.909], [8.428, 9.501, 7.616], [1.168, 2.652, 9.85], [1.024, 9.64, 12.986], [6.46, 1.243, 6.139], [6.539, 3.122, 15.087], [7.334, 5.438, 5.856], [0.918, 10.482, 6.653], [5.293, 10.36, 8.384], [8.407, 6.592, 6.315], [3.147, 2.494, 6.222], [0.943, 8.556, 15.389], [7.479, 9.585, 11.182], [2.041, 4.934, 6.193], [6.105, 4.55, 8.106], [6.341, 0.931, 7.732], [4.986, 10.459, 9.954], [0.314, 2.493, 8.466], [7.405, 8.448, 8.311], [1.836, 9.994, 10.335], [0.814, 1.424, 7.376], [8.409, 8.034, 5.484], [5.873, 8.886, 7.923], [4.696, 5.414, 10.12], [0.693, 5.272, 7.06], [4.824, 10.464, 11.557], [4.828, 1.457, 12.194], [3.574, 0.929, 6.268], [9.287, 2.164, 8.859], [5.242, 2.87, 10.077], [3.861, 0.274, 7.743], [4.057, 6.675, 12.329], [2.281, 0.068, 5.755], [0.659, 9.347, 9.45], [8.2, 10.178, 13.879], [0.668, 9.934, 14.56], [7.023, 6.911, 12.021], [0.777, 6.292, 9.91], [9.096, 1.127, 10.118], [7.358, 2.765, 13.681], [2.004, 10.321, 11.909], [7.872, 6.982, 7.807], [10.147, 10.115, 5.705], [5.003, 0.852, 5.469], [6.061, 9.53, 12.02], [0.454, 7.88, 10.048], [0.218, 3.897, 7.725], [5.062, 2.969, 11.696], [8.725, 3.608, 13.54], [9.927, 5.966, 6.289], [1.153, 6.205, 8.288], [7.561, 8.556, 9.936], [7.592, 0.254, 5.479], [1.855, 1.426, 12.062], [3.555, 4.084, 8.233], [6.48, 3.385, 12.412], [2.114, 5.806, 10.734], [3.857, 4.01, 12.039], [0.785, 2.487, 11.451], [6.264, 4.364, 6.474], [3.599, 5.516, 11.327], [9.871, 10.257, 9.777], [9.936, 5.623, 10.566], [4.898, 4.13, 9.147], [9.776, 1.827, 11.415], [6.743, 2.852, 6.025], [3.355, 4.049, 6.607], [0.767, 3.759, 12.411], [0.94, 9.397, 7.857], [4.732, 4.597, 5.919], [8.635, 9.6, 6.006], [7.62, 0.609, 10.543], [4.6, 9.495, 22.715], [3.799, 1.01, 16.669], [2.941, 9.75, 18.608], [3.012, 7.415, 16.88], [7.327, 2.664, 20.325], [7.369, 0.749, 24.475], [2.071, 9.493, 22.509], [0.829, 2.495, 24.097], [7.369, 7.751, 24.487], [4.272, 8.795, 14.697], [7.368, 4.244, 24.481], [4.926, 4.249, 24.524], [7.486, 9.463, 20.354], [4.925, 7.743, 24.526], [4.604, 2.497, 22.71], [0.548, 0.344, 17.587], [8.541, 4.167, 20.93], [7.228, 9.279, 14.799], [9.788, 5.762, 19.282], [1.689, 0.517, 15.208], [6.074, 2.496, 24.104], [9.847, 9.495, 22.718], [6.891, 5.117, 16.155], [0.709, 0.718, 20.412], [4.498, 0.57, 19.007], [4.927, 0.748, 24.526], [7.32, 6.004, 22.526], [6.072, 9.495, 24.107], [3.444, 3.94, 20.853], [0.735, 8.096, 19.74], [9.82, 0.975, 18.969], [0.824, 5.996, 24.1], [1.886, 2.515, 20.38], [2.019, 9.463, 20.404], [8.393, 0.844, 20.8], [3.486, 7.745, 22.995], [6.068, 5.996, 24.107], [5.708, 10.164, 20.231], [0.948, 4.32, 20.668], [8.733, 7.747, 23.008], [3.038, 7.742, 20.848], [7.318, 9.497, 22.522], [1.647, 1.887, 16.938], [4.603, 5.998, 22.707], [10.181, 4.249, 24.528], [8.339, 10.074, 18.559], [2.122, 7.749, 24.473], [6.116, 4.523, 20.184], [9.849, 5.999, 22.714], [4.474, 3.988, 19.138], [2.824, 5.428, 16.37], [6.885, 7.819, 19.083], [3.489, 4.247, 22.992], [5.709, 2.22, 19.137], [8.584, 2.591, 18.716], [2.076, 2.498, 22.509], [0.09, 2.95, 16.172], [2.122, 4.242, 24.466], [10.414, 6.766, 15.675], [3.491, 0.746, 22.992], [8.737, 4.248, 23.007], [10.182, 0.747, 24.526], [9.851, 2.499, 22.714], [0.827, 9.493, 24.099], [4.34, 5.775, 14.982], [8.739, 0.747, 23.004], [2.122, 0.744, 24.463], [5.192, 4.299, 17.138], [9.742, 4.299, 17.759], [2.073, 6.002, 22.513], [10.18, 7.744, 24.531], [7.324, 2.501, 22.52], [8.518, 9.46, 12.424], [7.729, 5.004, 18.022], [1.442, 6.169, 20.044], [3.292, 0.763, 20.798], [9.695, 6.555, 13.731], [7.536, 1.164, 13.639], [6.275, 7.007, 16.253], [1.422, 5.576, 14.874], [9.046, 5.067, 15.946], [0.244, 3.895, 14.369], [5.44, 7.162, 13.881], [7.257, 8.755, 17.041], [8.996, 7.776, 16.753], [3.12, 2.336, 18.696], [3.51, 9.809, 12.184], [3.036, 5.282, 18.509], [9.614, 10.398, 14.639], [0.785, 5.665, 17.268], [8.603, 7.814, 20.949], [3.246, 9.32, 16.416], [5.422, 9.751, 17.474], [4.692, 2.682, 15.913], [0.614, 2.752, 18.624], [8.522, 5.687, 12.323], [7.773, 6.011, 20.013], [7.002, 5.636, 14.15]]}, "structure_after_r2SCAN": {"cell_angstrom": [10.5, 10.5, 30.0], "elements": "O O O O Si O O Si Si Si O O Si O O O O Si Si O O O O O Si Si O Si O O O O O Si Si Si O Si Si Si Si O O O O O O Si O O O O O O O O O O Si Si Si O O Si O O Si O O O Si O O O O O Hf O O Hf O O O O Hf O O O O O O O Hf O Hf O Hf O O Hf O O Hf Hf Hf Hf O Hf Hf O O Hf O O Hf O O O O O O Hf Hf O Hf O O O O O Hf Hf Hf O O Hf O Hf O O Hf O O O O O Pa O O O O O O In Pa Pa O O O O O O O Pa O In O Pa Pa O", "tags": "10110100000110001001000101100101011111111000110110010101111011101001000121111222212212211111221112221112111221121212212121112112121222221221122211111111111111111111111111", "positions_angstrom": [[3.157, 3.217, 15.814], [8.428, 9.501, 7.616], [1.224, 2.642, 9.806], [1.112, 9.598, 12.834], [6.46, 1.243, 6.139], [6.877, 2.983, 14.976], [7.334, 5.438, 5.856], [0.918, 10.482, 6.653], [5.293, 10.36, 8.384], [8.407, 6.592, 6.315], [3.147, 2.494, 6.222], [1.231, 8.42, 15.21], [7.575, 9.557, 11.156], [2.041, 4.934, 6.193], [6.105, 4.55, 8.106], [6.341, 0.931, 7.732], [5.046, 10.454, 9.959], [0.314, 2.493, 8.466], [7.405, 8.448, 8.311], [1.923, 10.123, 10.249], [0.814, 1.424, 7.376], [8.409, 8.034, 5.484], [5.873, 8.886, 7.923], [4.748, 5.419, 10.107], [0.693, 5.272, 7.06], [4.93, 10.432, 11.562], [4.938, 1.422, 12.212], [3.574, 0.929, 6.268], [9.287, 2.164, 8.859], [5.262, 2.856, 10.057], [3.861, 0.274, 7.743], [4.248, 6.641, 12.363], [2.281, 0.068, 5.755], [0.745, 9.372, 9.453], [8.437, 10.053, 13.788], [0.895, 9.817, 14.437], [7.245, 6.853, 12.026], [0.922, 6.321, 9.917], [9.155, 1.095, 10.105], [7.599, 2.628, 13.536], [2.116, 10.354, 11.835], [7.872, 6.982, 7.807], [10.147, 10.115, 5.705], [5.003, 0.852, 5.469], [6.174, 9.5, 12.016], [0.675, 7.913, 10.091], [0.218, 3.897, 7.725], [5.177, 2.926, 11.682], [8.956, 3.469, 13.393], [9.927, 5.966, 6.289], [1.153, 6.205, 8.288], [7.588, 8.534, 9.918], [7.592, 0.254, 5.479], [1.968, 1.454, 12.056], [3.555, 4.084, 8.233], [6.654, 3.267, 12.327], [2.238, 5.813, 10.753], [4.009, 3.999, 12.064], [0.878, 2.473, 11.404], [6.264, 4.364, 6.474], [3.715, 5.509, 11.365], [9.909, 10.214, 9.763], [10.068, 5.657, 10.536], [4.898, 4.13, 9.147], [9.892, 1.765, 11.388], [6.743, 2.852, 6.025], [3.355, 4.049, 6.607], [0.851, 3.79, 12.301], [0.94, 9.397, 7.857], [4.732, 4.597, 5.919], [8.635, 9.6, 6.006], [7.681, 0.593, 10.544], [5.075, 9.23, 22.544], [4.127, 0.787, 16.505], [3.383, 9.485, 18.484], [3.207, 7.247, 16.706], [7.77, 2.4, 20.162], [7.844, 0.483, 24.304], [2.546, 9.228, 22.338], [1.304, 2.23, 23.926], [7.844, 7.486, 24.316], [4.626, 8.631, 14.664], [7.844, 3.979, 24.31], [5.4, 3.984, 24.352], [7.962, 9.222, 20.198], [5.4, 7.478, 24.355], [5.079, 2.232, 22.539], [1.072, 0.072, 17.467], [8.977, 3.891, 20.758], [7.491, 9.086, 14.667], [10.226, 5.475, 19.203], [1.979, 0.362, 15.042], [6.549, 2.231, 23.933], [10.322, 9.229, 22.547], [7.292, 4.934, 16.052], [1.163, 0.46, 20.251], [4.938, 0.319, 18.864], [5.402, 0.482, 24.355], [7.795, 5.739, 22.355], [6.547, 9.23, 23.936], [3.895, 3.717, 20.69], [1.17, 7.794, 19.668], [10.269, 0.721, 18.808], [1.299, 5.731, 23.929], [2.33, 2.256, 20.236], [2.443, 9.191, 20.253], [8.886, 0.589, 20.624], [3.961, 7.48, 22.824], [6.543, 5.731, 23.936], [6.206, 9.971, 20.068], [1.401, 4.046, 20.515], [9.208, 7.482, 22.837], [3.502, 7.475, 20.67], [7.794, 9.232, 22.351], [2.037, 1.712, 16.79], [5.078, 5.732, 22.536], [10.656, 3.984, 24.357], [8.798, 9.82, 18.38], [2.597, 7.484, 24.302], [6.588, 4.273, 19.994], [10.324, 5.734, 22.543], [4.928, 3.738, 18.983], [3.198, 5.251, 16.222], [7.338, 7.605, 18.938], [3.964, 3.982, 22.821], [6.134, 1.976, 18.978], [8.999, 2.323, 18.542], [2.55, 2.233, 22.338], [0.456, 2.721, 16.047], [2.597, 3.977, 24.295], [10.795, 6.599, 15.568], [3.966, 0.481, 22.821], [9.212, 3.982, 22.836], [10.657, 0.482, 24.355], [10.326, 2.234, 22.543], [1.302, 9.228, 23.928], [4.735, 5.567, 14.882], [9.214, 0.482, 22.833], [2.597, 0.478, 24.292], [5.646, 4.061, 17.019], [10.158, 4.06, 17.638], [2.548, 5.737, 22.342], [10.655, 7.479, 24.36], [7.799, 2.236, 22.349], [8.699, 9.388, 12.311], [8.182, 4.804, 17.874], [1.966, 5.876, 19.913], [3.75, 0.498, 20.639], [10.007, 6.402, 13.654], [7.759, 1.025, 13.542], [6.626, 6.807, 16.168], [1.788, 5.398, 14.744], [9.478, 4.826, 15.781], [0.462, 3.783, 14.302], [5.753, 7.042, 13.826], [7.599, 8.569, 16.918], [9.323, 7.543, 16.583], [3.552, 2.112, 18.553], [3.594, 9.785, 12.139], [3.488, 5.072, 18.356], [9.835, 10.266, 14.592], [1.167, 5.438, 17.161], [9.046, 7.562, 20.787], [3.452, 9.162, 16.296], [5.759, 9.533, 17.313], [5.063, 2.466, 15.792], [1.024, 2.504, 18.482], [8.758, 5.577, 12.295], [8.242, 5.769, 19.882], [7.364, 5.518, 14.058]]}, "run_times": ["melt and quench of 2 cells with the learned potential PET-MAD, 64 runs (170 atoms): 4,447 to 6,312 s each on 4 vCPUs (AMD EPYC).", "r²SCAN relaxation, 128 runs (170 atoms): 335 to 3,341 s each on 16 vCPUs (AMD EPYC, Intel Xeon).", "HSE06 single point, 4 runs (170 atoms): 583 to 734 s each on 16 vCPUs (AMD EPYC)."]}